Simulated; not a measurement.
{"formula": "Ag2GeTeS2", "space_group": "Imm2", "property": "point defect", "of": {"defect": "F on Te's site"}, "method": {"name": "r²SCAN+rVV10 supercell at one k-point, searched from several starting structures in PBEsol, corrected for its size, and set against HSE06's band edges", "program": "VASP 6.6.1, with our DFT code for the band edges and the permittivity, and pydefect 0.10.1 for the correction"}, "notes": ["Charges from +1 to −1 were calculated, in a supercell of 48 atoms whose images lie 10.2 Å apart. There, at one mean-value k-point, away from Γ, VASP relaxed twelve defect structures with PBEsol, and then, with r²SCAN+rVV10, the best at each charge that the defect held. A relaxation stops, often at its first step in the second functional, once it is predicted to gain under 4 meV more in the first or 8 meV in the second, and that gain is counted. One that runs out of steps may have up to 50 meV left. The size correction (after Kumagai and Oba) uses a static permittivity of 9.9 to 12.3 by axis, from our DFT code's perturbation theory with r²SCAN. That functional gives this crystal a direct gap of only 0.42 eV, so the permittivity is a rough one, from a coarse k-mesh that avoids the points of high symmetry.", "F₂ is taken as no richer than at 1000 K and 1 bar, and all else is at 0 K.", "The remaining notes are on the crystal's structure and ground state.", "r²SCAN+rVV10 puts Cu's and Ag's filled d levels too high, so such a compound's gap is typically 0.6 to 1.1 eV too narrow, and can close."], "caution": "Some of these results are doubtful; see the notes after them.", "values": {"host_band_gap_eV": 0.98, "stable_charges": [1, 0, -1], "transition_levels": [{"charges": "+1/0", "above_valence_band_eV": 0.39, "below_conduction_band_eV": 0.59}, {"charges": "0/-1", "above_valence_band_eV": 0.61, "below_conduction_band_eV": 0.37}], "formation_energy_with_fermi_level_at_valence_band_top_eV": {"+1": 1.03, "0": 1.42, "-1": 2.03}, "formation_energy_with_fermi_level_in_mid_gap_eV": 1.42, "growth_for_these_energies": {"favours_the_defect": "most", "chemical_potentials_from_elements_at_0_K_eV": {"F": -3.31, "Te": -0.24}, "in_equilibrium_with": ["the phases into which the crystal would decompose, in its place", "elemental Ag", "solid Ag₂Te from the Materials Project", "solid GeS₂ from the Materials Project", "solid Ge₃F₈ from the Materials Project", "solid Ag₂GeS₃ from our own calculations"]}, "unpaired_electrons": {"+1": 0, "0": 1, "-1": 0}, "capture_of_a_carrier": {"charge_before": 1, "captures": "electron", "zero_phonon_line_eV": 0.59, "relaxation_energy_eV": 0.76, "mean_phonon_energy_meV": 16, "huang_rhys_factor": 46.7, "classical_barrier_to_nonradiative_capture_eV": 0.01, "emission_peak_if_radiative_eV": null, "emission_width_at_300_K_eV": null}}, "structure": {"cell": {"a": 4.113, "b": 11.938, "c": 6.065}, "sites": [["Ag", "4d", 0, 0.3204, 0], ["Ge", "2a", 0, 0, 0.0779], ["Te", "2b", 0, 0.5, 0.3006], ["S", "4d", 0, 0.1577, 0.2643]], "relaxed_in": "r²SCAN+rVV10", "starting_structure": "a calculated one, made by putting other elements into a structure from the Materials Project or the Crystallography Open Database and relaxing it with the learned potential PET-OMat"}, "ground_state": {"method": "r²SCAN+rVV10", "program": "our DFT code", "energy_above_hull_meV_per_atom": 37, "magnetic_order": "none"}, "notes_on_the_results": {"notes": ["Aligned by the mean electrostatic potential, HSE06's valence-band top lies 0.39 eV below r²SCAN+rVV10's, and its conduction-band bottom 0.20 eV above r²SCAN+rVV10's, whose gap is 0.40 eV with the supercell's settings. These values leave out spin–orbit coupling, which hardly changes the ground state's gap. Unless it is said below, a deep level stays put while those edges move, so its depth changes by that edge's shift.", "At a charge of +1, it has 1 Ge at 1.78 Å, where Te had 2 Ge at 2.66 Å and 2 Ag at 2.81 Å (of which 2 Ag are now 3.60 Å away and 1 Ge is now 3.67 Å away), and lies 0.9 Å off the site. At a charge of 0, with one unpaired electron and 53% of the atoms' spin on one Ge and two S, it has 1 Ge at 1.79 Å, where Te had 2 Ge at 2.66 Å and 2 Ag at 2.81 Å (of which 2 Ag are now 3.67 Å away and 1 Ge is now 3.02 Å away), and lies 1.0 Å off the site. At a charge of −1, it has 1 Ge at 1.79 Å, where Te had 2 Ge at 2.66 Å and 2 Ag at 2.81 Å (of which 2 Ag are now 3.50 Å away and 1 Ge is now 2.99 Å away), and lies 1.1 Å off the site.", "These energies put the crystal 37 meV per atom above its competing phases of other formulas, so it is taken as level with them, which narrows the chemical potentials' range or fixes them.", "At a charge of +1 the defect can capture an electron from the conduction-band bottom, which frees 0.59 eV. The atoms then move, by 10.3 amu^½ Å in mass-weighted distance, and give 0.76 eV to phonons, which is more than that, so it gives off no light. Of that relaxation, 0.05 eV is the correction for the cell's size, mostly for the ions' polarisation beyond it. The motion and its forces are only those within the cell. By the forces that set off that motion, the phonons' mean energy is 16 meV, and so the Huang–Rhys factor is 47. The two states' parabolas cross 0.01 eV up, which is the classical barrier to capture without light. Any error in HSE06's gap passes into these energies. Stiff modes rule the phonons' mean energy, so the Huang–Rhys factor is a lower bound. In our tests in GaN, this method's emission peaks were 0.15 to 0.9 eV too low.", "These further numbers aren't settled. At a charge of 0 the search for a trapped electron found one that is bound by 0.24 eV, but only 20% of it lies on its leading atom. The distortion that traps the electron costs 0.30 eV, so that its light would peak at 0.45 eV.", "The depth of the level (0/−1) is nearly all the valence-band top's move to HSE06's and the size correction, so it may in truth be shallow. The charge 0 is stable by only 0.11 eV, which is within this method's error, so it may not be stable at all. Only the nearest neighbours are listed, so longer bonds may be left out."], "on_the_method": {"known_error": "Twenty donors' levels were 0.15 eV from measured ones on average, but the seven deeper than 0.1 eV were 0.4 off and the worst 1.4; formation energies were 0.5 eV off for Schottky and Frenkel pairs, nearly all in halides, and a like calculation of neutral oxygen vacancies was 0.8 eV off."}}, "run_times": {"this_property": ["Our DFT code, r²SCAN single point, 2 runs (6 atoms): 9 s (64 k-points) and 15 s (240 k-points) on 4 vCPUs (AMD EPYC).", "Our DFT code, r²SCAN single point with band energies, 2 runs (6 atoms, 144 k-points): 9 s (bands at 4 k-points) and 29 s (bands at 162 k-points) on 4 vCPUs (AMD EPYC).", "Our DFT code, HSE06 single point with band energies (6 atoms, 135 k-points, bands at 1 k-point): 70 s on 16 vCPUs (AMD EPYC).", "Our DFT code, HSE06 single point (6 atoms, 135 k-points): 60 s on 16 vCPUs (AMD EPYC).", "Our DFT code, r²SCAN single point with band energies (6 atoms, 135 k-points, bands at 4 k-points): 11 s on 4 vCPUs (Intel Xeon 6975P-C).", "Our DFT code, r²SCAN DFPT permittivity and Born charges with their ground state (6 atoms, 48 k-points): 1.7 min on 4 vCPUs (AMD EPYC).", "Our DFT code, r²SCAN DFPT Γ-point phonons with their ground state (6 atoms, 48 k-points): 5.9 min on 4 vCPUs (AMD EPYC 9R45).", "pydefect, finite-size charge corrections, 17 runs: 2 to 4 s each on 4 vCPUs, summing to 38 s.", "Its runs, timed or not, include those on the perfect crystal, and any on an element, but not those behind its hull of competing phases."]}}